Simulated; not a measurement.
{"formula": "NaUBr5", "space_group": "C2/c", "property": "Bader charges", "method": {"name": "r²SCAN+U (U = 1 eV on uranium), with Bader's analysis of the density", "program": "our DFT code", "known_error": "In our tests on over 100 crystals, our DFT code's and VASP's mean charges of an element differed by 0.01 e in the median, and by about 0.3 e at most, in perchlorates, where our DFT code's match a calculation with all the electrons."}, "notes": ["Sites are numbered by element in the order of the structure's list, and are given only where an element's atoms differ by 0.05 e or more.", "A Bader charge is not an oxidation state: in a salt it's usually smaller, and in an alloy it also counts how the atoms share the space.", "Our own script averages the atoms' charges, and gives any maximum of the density on a bond between two like atoms of a non-metal or metalloid to those atoms.", "The values leave out spin–orbit coupling.", "The remaining notes are on the crystal's structure and ground state.", "The ground state's moments on uranium are the spins alone, without the orbital moments that spin–orbit coupling brings. The real moments on uranium, and their order, may be quite different, or they may vanish.", "In our tests on UO₂, CeO₂ and CeF₃, the gap in r²SCAN+U was about 1 to 3 eV too narrow (against the measured gaps in Chen and Kaltsoyannis, J. Phys. Chem. C 126, 11426, 2022; Lukens et al., Chemical Science, 2023; and Itoh et al., Journal of Luminescence, 2009).", "With spin–orbit coupling a gap in r²SCAN+U is usually too narrow, so it needn't be nearer the real one than the gap without.", "r²SCAN+U can choose the wrong magnetic order, or give one to a crystal that really has none."], "caution": "The crystal's structure or ground state is in some doubt; see the notes after the results.", "structure": {"cell": {"a": 10.697, "b": 9.488, "c": 11.151, "beta": 115.07}, "sites": [["Na", "4e", 0, 0.0889, 0.25], ["U", "4c", 0.25, 0.25, 0], ["Br", "4e", 0, 0.7522, 0.25], ["Br", "8f", 0.0953, 0.3207, 0.133], ["Br", "8f", 0.2008, -0.0311, 0.0205]], "relaxed_in": "r²SCAN+U (U = 1 eV on uranium)", "starting_structure": "a calculated one from the Alexandria database"}, "values": {"mean_charges_e": {"Na": 0.89, "U": 2.26, "Br": -0.63}, "charges_of_unlike_sites_e": {"Br1": -0.68, "Br2": -0.61, "Br3": -0.62}, "mean_basin_volumes_Å3": {"Na": 10.9, "U": 20.4, "Br": 42.9}}, "ground_state": {"method": "r²SCAN+U", "program": "our DFT code", "energy_above_hull_meV_per_atom": 47, "magnetic_order": "antiferromagnetic", "kind_of_order_is_decided_in_this_method": false}, "notes_on_the_results": {"notes": ["The basins leave out 4% of the cell, where the density is under 0.001 electrons per bohr³.", "The remaining notes are on the crystal's structure and ground state.", "The crystal's relaxation moved far from the starting structure.", "Started from a learned potential's guess instead, DFT relaxes the crystal into another form, with space group C2/c and 39.20 Å³ per atom, which is 5 meV per atom lower, and which the energy above the hull doesn't count."]}, "run_times": {"this_property": ["Our DFT code, r²SCAN+U single point with Bader charges (14 atoms, 96 k-points, spin-polarised): 2.3 min on 16 vCPUs (Intel Xeon)."]}}